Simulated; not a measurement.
{"series": "Fluorite oxides with 3 uncompensated anion vacancies, in a cell of 32 formula units, stress-free", "what_changes": "the host", "about": "These values are gathered from the members' own records, and the series may have further members that aren't given here. A pair of members is compared in the methods that have both. The methods disagree on it if two put it in opposite orders, each by more than any stated margin, and it's otherwise too close to tell if one is within that margin. Signs are counted likewise. A percentage is null where the mean size is within the margin. Agreement between methods doesn't show that they're right.", "quantities": [{"quantity": "the monoclinic (P2₁/c) phase's energy over the polar phase's, in meV per formula unit", "methods_and_checks": ["DFT, from structures that the learned potential PET-MAD proposed. Each semilocal functional has its own relaxations, and any other method is a single point on those of r²SCAN+rVV10. The nearest checks against measurements follow, for r²SCAN+rVV10. The tetragonal phase's energy over the monoclinic's at 0 K, against the heats of that change in hot HfO2 and ZrO2: 28% too high on 2 values (mark 30%); the change is 98% off. This missed our marks. Whether the dopants with which one lab found a high remanent polarisation (Y, La, Sr, Ba, Nd, Sm and Er) favour polar over monoclinic HfO2, at 6.25%, more than those with a low one (Al, Ga, In, Mg, Co and Ni): 42 of 42 pairs go the right way. This met our marks. The order within either group wasn't tested. Which way HfO2's phases move with more Y, Sr, Ba, Mg or Ce, against experiment: 5 of 6 go the right way. This met our marks. The wrong one is Mg's."], "members": [{"member": "HfO2", "r²SCAN+rVV10": -32.9, "r²SCAN": -49.8, "PBEsol": -48.6, "LDA": -39.1, "HSE06": -56.9}, {"member": "Hf0.75Zr0.25O2", "r²SCAN+rVV10": -30.9, "r²SCAN": -46.9, "PBEsol": -44.9, "LDA": -33.3, "HSE06": -54.7}, {"member": "Hf0.5Zr0.5O2", "r²SCAN+rVV10": -27.1, "r²SCAN": -42.4, "PBEsol": -40.8, "LDA": -29.9, "HSE06": -50.4}, {"member": "Hf0.25Zr0.75O2", "r²SCAN+rVV10": -27.5, "r²SCAN": -43.2, "PBEsol": -42.9, "LDA": -31.2, "HSE06": -54.0}, {"member": "ZrO2", "r²SCAN+rVV10": -24.6, "r²SCAN": -40.2, "PBEsol": -39.9, "LDA": -28.0, "HSE06": -51.5}], "agreement": {"margin": 2.0, "all methods": {"on_each_member's_sign": {"agree": 5, "disagree": 0}, "on_each_pair's_order": {"agree": 6, "disagree": 0, "too_close_to_tell": 4}}, "r²SCAN against r²SCAN+rVV10": {"on_each_member's_sign": {"agree": 5, "disagree": 0}, "on_each_pair's_order": {"agree": 8, "disagree": 0, "too_close_to_tell": 2}, "mean_difference": -15.9, "mean_absolute_difference_as_percent_of_the_mean_size": 55.6, "mean_absolute_difference_in_changes_between_members_as_percent_of_their_mean_size": 17.6}, "PBEsol against r²SCAN+rVV10": {"on_each_member's_sign": {"agree": 5, "disagree": 0}, "on_each_pair's_order": {"agree": 6, "disagree": 0, "too_close_to_tell": 4}, "mean_difference": -14.8, "mean_absolute_difference_as_percent_of_the_mean_size": 51.8, "mean_absolute_difference_in_changes_between_members_as_percent_of_their_mean_size": 26.5}, "LDA against r²SCAN+rVV10": {"on_each_member's_sign": {"agree": 5, "disagree": 0}, "on_each_pair's_order": {"agree": 7, "disagree": 0, "too_close_to_tell": 3}, "mean_difference": -3.7, "mean_absolute_difference_as_percent_of_the_mean_size": 12.9, "mean_absolute_difference_in_changes_between_members_as_percent_of_their_mean_size": 41.7}, "HSE06 against r²SCAN+rVV10": {"on_each_member's_sign": {"agree": 5, "disagree": 0}, "on_each_pair's_order": {"agree": 6, "disagree": 0, "too_close_to_tell": 4}, "mean_difference": -24.9, "mean_absolute_difference_as_percent_of_the_mean_size": 87.1, "mean_absolute_difference_in_changes_between_members_as_percent_of_their_mean_size": 48.5}}}, {"quantity": "the tetragonal (P4₂/nmc) phase's energy over the polar phase's, in meV per formula unit", "methods_and_checks": ["DFT, from structures that the learned potential PET-MAD proposed. Each semilocal functional has its own relaxations, and any other method is a single point on those of r²SCAN+rVV10. The nearest checks against measurements follow, for r²SCAN+rVV10. The tetragonal phase's energy over the monoclinic's at 0 K, against the heats of that change in hot HfO2 and ZrO2: 28% too high on 2 values (mark 30%); the change is 98% off. This missed our marks. Whether the dopants with which one lab found a high remanent polarisation (Y, La, Sr, Ba, Nd, Sm and Er) favour polar over monoclinic HfO2, at 6.25%, more than those with a low one (Al, Ga, In, Mg, Co and Ni): 42 of 42 pairs go the right way. This met our marks. The order within either group wasn't tested. Which way HfO2's phases move with more Y, Sr, Ba, Mg or Ce, against experiment: 5 of 6 go the right way. This met our marks. The wrong one is Mg's."], "members": [{"member": "HfO2", "note": "Its own record lists a doubt. Of the Hf and Zr that could have eight bonds in the tetragonal cell, fewer keep them in r²SCAN (65%) than in r²SCAN+rVV10 (100%). So that cell has distorted there, and part of the difference between the functionals is one of structure.", "r²SCAN+rVV10": 68.2, "PBEsol": 64.2, "LDA": 56.4, "HSE06": 64.0}, {"member": "Hf0.75Zr0.25O2", "r²SCAN+rVV10": 54.1, "r²SCAN": 54.8, "PBEsol": 53.1, "LDA": 44.1, "HSE06": 52.7}, {"member": "Hf0.5Zr0.5O2", "r²SCAN+rVV10": 36.2, "r²SCAN": 38.9, "PBEsol": 37.2, "LDA": 24.3, "HSE06": 37.4}, {"member": "Hf0.25Zr0.75O2", "r²SCAN+rVV10": 27.4, "r²SCAN": 31.0, "PBEsol": 29.2, "LDA": 14.8, "HSE06": 30.1}, {"member": "ZrO2", "r²SCAN+rVV10": 13.3, "r²SCAN": 17.3, "PBEsol": 15.7, "LDA": -1.7, "HSE06": 17.7}]}, {"quantity": "the polar phase's gap, in eV", "methods_and_checks": ["DFT, from structures that the learned potential PET-MAD proposed. Each semilocal functional has its own relaxations, and any other method is a single point on those of r²SCAN+rVV10. The gap counts a defect's level. The nearest checks against measurements follow. The HSE06 gap, against a film of Hf0.5Zr0.5O2: 6% too high on 1 value (mark 10%). This met our marks."], "members": [{"member": "HfO2", "r²SCAN+rVV10": 1.26, "r²SCAN": 1.25, "PBEsol": 1.03, "LDA": 1.02, "HSE06": 1.79}, {"member": "Hf0.75Zr0.25O2", "r²SCAN+rVV10": 1.17, "r²SCAN": 1.15, "PBEsol": 0.9, "LDA": 0.88, "HSE06": 1.73}, {"member": "Hf0.5Zr0.5O2", "r²SCAN+rVV10": 1.57, "r²SCAN": 1.56, "PBEsol": 1.25, "LDA": 1.22, "HSE06": 2.19}, {"member": "Hf0.25Zr0.75O2", "r²SCAN+rVV10": 1.55, "r²SCAN": 1.53, "PBEsol": 1.24, "LDA": 1.21, "HSE06": 2.16}, {"member": "ZrO2", "r²SCAN+rVV10": 1.57, "r²SCAN": 1.54, "PBEsol": 1.24, "LDA": 1.22, "HSE06": 2.18}], "agreement": {"margin": 0.03, "all methods": {"on_each_member's_sign": {"agree": 5, "disagree": 0}, "on_each_pair's_order": {"agree": 7, "disagree": 0, "too_close_to_tell": 3}}, "r²SCAN against r²SCAN+rVV10": {"on_each_member's_sign": {"agree": 5, "disagree": 0}, "on_each_pair's_order": {"agree": 7, "disagree": 0, "too_close_to_tell": 3}, "mean_difference": -0.018, "mean_absolute_difference_as_percent_of_the_mean_size": 1.3, "mean_absolute_difference_in_changes_between_members_as_percent_of_their_mean_size": 4.5}, "PBEsol against r²SCAN+rVV10": {"on_each_member's_sign": {"agree": 5, "disagree": 0}, "on_each_pair's_order": {"agree": 7, "disagree": 0, "too_close_to_tell": 3}, "mean_difference": -0.292, "mean_absolute_difference_as_percent_of_the_mean_size": 20.5, "mean_absolute_difference_in_changes_between_members_as_percent_of_their_mean_size": 22.5}, "LDA against r²SCAN+rVV10": {"on_each_member's_sign": {"agree": 5, "disagree": 0}, "on_each_pair's_order": {"agree": 7, "disagree": 0, "too_close_to_tell": 3}, "mean_difference": -0.314, "mean_absolute_difference_as_percent_of_the_mean_size": 22.1, "mean_absolute_difference_in_changes_between_members_as_percent_of_their_mean_size": 25.2}, "HSE06 against r²SCAN+rVV10": {"on_each_member's_sign": {"agree": 5, "disagree": 0}, "on_each_pair's_order": {"agree": 7, "disagree": 0, "too_close_to_tell": 3}, "mean_difference": 0.586, "mean_absolute_difference_as_percent_of_the_mean_size": 41.2, "mean_absolute_difference_in_changes_between_members_as_percent_of_their_mean_size": 20.7}}}, {"quantity": "the barrier to uniform reversal by the tetragonal structure, in meV per formula unit", "methods_and_checks": ["DFT, from structures that the learned potential PET-MAD proposed. Each semilocal functional has its own relaxations, and any other method is a single point on those of r²SCAN+rVV10. A barrier is its top over the starting state, so it leaves out the larger climb from any lower structure on the way. Barriers have no measured values. The nearest checks against measurements follow, for r²SCAN+rVV10. The steepest slope of a uniform reversal's energy against its polarisation, on the route where it's least, against the coercive fields along c of (111) HfO2 films with Ce, Y or Zr: 7.7 times as large on 5 values (mark 50%). This missed our marks. Films switch by nuclei and moving walls."], "members": [{"member": "HfO2", "r²SCAN+rVV10": 78.7, "r²SCAN": 77.4, "PBEsol": 74.8, "LDA": 73.7, "HSE06": 72.3}, {"member": "Hf0.75Zr0.25O2", "r²SCAN+rVV10": 66.2, "r²SCAN": 64.8, "PBEsol": 64.8, "LDA": 62.3, "HSE06": 62.4}, {"member": "Hf0.5Zr0.5O2", "note": "Its own record lists a doubt. In PBEsol, the top of the route by the tetragonal structure didn't settle, so it has no value there. In PBEsol the band by the tetragonal structure doubles back, so its top isn't counted as this route's barrier.", "r²SCAN+rVV10": 61.3, "r²SCAN": 60.4, "LDA": 59.8, "HSE06": 56.9}, {"member": "Hf0.25Zr0.75O2", "r²SCAN+rVV10": 51.5, "r²SCAN": 49.7, "PBEsol": 52.0, "LDA": 49.7, "HSE06": 48.4}, {"member": "ZrO2", "r²SCAN+rVV10": 43.5, "r²SCAN": 41.7, "PBEsol": 44.9, "LDA": 42.9, "HSE06": 40.3}], "agreement": {"margin": 2.0, "all methods": {"on_each_member's_sign": {"agree": 5, "disagree": 0}, "on_each_pair's_order": {"agree": 10, "disagree": 0}}, "r²SCAN against r²SCAN+rVV10": {"on_each_member's_sign": {"agree": 5, "disagree": 0}, "on_each_pair's_order": {"agree": 10, "disagree": 0}, "mean_difference": -1.44, "mean_absolute_difference_as_percent_of_the_mean_size": 2.4, "mean_absolute_difference_in_changes_between_members_as_percent_of_their_mean_size": 2.7}, "LDA against r²SCAN+rVV10": {"on_each_member's_sign": {"agree": 5, "disagree": 0}, "on_each_pair's_order": {"agree": 10, "disagree": 0}, "mean_difference": -2.56, "mean_absolute_difference_as_percent_of_the_mean_size": 4.2, "mean_absolute_difference_in_changes_between_members_as_percent_of_their_mean_size": 13.2}, "HSE06 against r²SCAN+rVV10": {"on_each_member's_sign": {"agree": 5, "disagree": 0}, "on_each_pair's_order": {"agree": 10, "disagree": 0}, "mean_difference": -4.18, "mean_absolute_difference_as_percent_of_the_mean_size": 6.9, "mean_absolute_difference_in_changes_between_members_as_percent_of_their_mean_size": 9.2}, "PBEsol against r²SCAN+rVV10": {"on_each_member's_sign": {"agree": 4, "disagree": 0}, "on_each_pair's_order": {"agree": 6, "disagree": 0}, "mean_difference": -0.85, "mean_absolute_difference_as_percent_of_the_mean_size": 3.0, "mean_absolute_difference_in_changes_between_members_as_percent_of_their_mean_size": 14.8}}}, {"quantity": "the barrier to uniform reversal across the cation planes, in meV per formula unit", "methods_and_checks": ["DFT, from structures that the learned potential PET-MAD proposed. Each semilocal functional has its own relaxations, and any other method is a single point on those of r²SCAN+rVV10. A barrier is its top over the starting state, so it leaves out the larger climb from any lower structure on the way. Barriers have no measured values. The nearest checks against measurements follow, for r²SCAN+rVV10. The steepest slope of a uniform reversal's energy against its polarisation, on the route where it's least, against the coercive fields along c of (111) HfO2 films with Ce, Y or Zr: 7.7 times as large on 5 values (mark 50%). This missed our marks. Films switch by nuclei and moving walls."], "members": [{"member": "HfO2", "r²SCAN+rVV10": 131.8, "r²SCAN": 149.8, "PBEsol": 130.9, "LDA": 118.1, "HSE06": 168.4}, {"member": "Hf0.75Zr0.25O2", "r²SCAN+rVV10": 134.9, "r²SCAN": 151.3, "PBEsol": 134.3, "LDA": 125.1, "HSE06": 168.3}, {"member": "Hf0.5Zr0.5O2", "r²SCAN+rVV10": 116.1, "r²SCAN": 134.0, "PBEsol": 117.2, "LDA": 103.7, "HSE06": 154.2}, {"member": "Hf0.25Zr0.75O2", "r²SCAN+rVV10": 108.8, "r²SCAN": 126.6, "PBEsol": 110.4, "LDA": 96.9, "HSE06": 146.9}, {"member": "ZrO2", "r²SCAN+rVV10": 98.3, "r²SCAN": 115.7, "PBEsol": 101.0, "LDA": 87.2, "HSE06": 137.4}], "agreement": {"margin": 2.0, "all methods": {"on_each_member's_sign": {"agree": 5, "disagree": 0}, "on_each_pair's_order": {"agree": 9, "disagree": 0, "too_close_to_tell": 1}}, "r²SCAN against r²SCAN+rVV10": {"on_each_member's_sign": {"agree": 5, "disagree": 0}, "on_each_pair's_order": {"agree": 9, "disagree": 0, "too_close_to_tell": 1}, "mean_difference": 17.5, "mean_absolute_difference_as_percent_of_the_mean_size": 14.8, "mean_absolute_difference_in_changes_between_members_as_percent_of_their_mean_size": 3.8}, "PBEsol against r²SCAN+rVV10": {"on_each_member's_sign": {"agree": 5, "disagree": 0}, "on_each_pair's_order": {"agree": 10, "disagree": 0}, "mean_difference": 0.78, "mean_absolute_difference_as_percent_of_the_mean_size": 1.2, "mean_absolute_difference_in_changes_between_members_as_percent_of_their_mean_size": 9.8}, "LDA against r²SCAN+rVV10": {"on_each_member's_sign": {"agree": 5, "disagree": 0}, "on_each_pair's_order": {"agree": 10, "disagree": 0}, "mean_difference": -11.8, "mean_absolute_difference_as_percent_of_the_mean_size": 10.0, "mean_absolute_difference_in_changes_between_members_as_percent_of_their_mean_size": 9.5}, "HSE06 against r²SCAN+rVV10": {"on_each_member's_sign": {"agree": 5, "disagree": 0}, "on_each_pair's_order": {"agree": 9, "disagree": 0, "too_close_to_tell": 1}, "mean_difference": 37.1, "mean_absolute_difference_as_percent_of_the_mean_size": 31.4, "mean_absolute_difference_in_changes_between_members_as_percent_of_their_mean_size": 13.4}}}, {"quantity": "the barrier on the lowest free path found, in meV per formula unit", "methods_and_checks": ["DFT, from structures that the learned potential PET-MAD proposed. Each semilocal functional has its own relaxations, and any other method is a single point on those of r²SCAN+rVV10. A barrier is its top over the starting state, so it leaves out the larger climb from any lower structure on the way. On a free path the rows of atoms needn't reverse in step, so its barrier depends on the cell's size. The main method is r²SCAN+rVV10. The other methods have only the saddle that is highest in the main one. Barriers have no measured values. The nearest checks against measurements follow, for r²SCAN+rVV10. The steepest slope of a uniform reversal's energy against its polarisation, on the route where it's least, against the coercive fields along c of (111) HfO2 films with Ce, Y or Zr: 7.7 times as large on 5 values (mark 50%). This missed our marks. Films switch by nuclei and moving walls."], "members": [{"member": "HfO2", "note": "Its own record lists a doubt. r²SCAN+rVV10 found no saddle near the free path's top, which was only relaxed across PET-MAD's path, and wasn't relaxed in other functionals. ", "HSE06": 66.8}, {"member": "Hf0.75Zr0.25O2", "note": "Its own record lists a doubt. r²SCAN+rVV10 found no saddle near the free path's top, which was only relaxed across PET-MAD's path, and wasn't relaxed in other functionals.", "r²SCAN+rVV10": 60.8}, {"member": "Hf0.5Zr0.5O2", "r²SCAN+rVV10": 52.5, "r²SCAN": 57.6, "PBEsol": 51.5, "LDA": 49.1}, {"member": "Hf0.25Zr0.75O2", "note": "Its own record lists a doubt. A force of 0.07 eV/Å is left in the free path's top. r²SCAN+rVV10 found no saddle near the free path's top, which was only relaxed across PET-MAD's path, and wasn't relaxed in other functionals.", "r²SCAN+rVV10": 47.2, "HSE06": 46.5}, {"member": "ZrO2", "note": "Its own record lists a doubt. r²SCAN+rVV10 found no saddle near the free path's top, which was only relaxed across PET-MAD's path, and wasn't relaxed in other functionals.", "r²SCAN+rVV10": 38.5, "HSE06": 38.0}]}, {"quantity": "the polarisation that reverses by the tetragonal structure, in μC/cm²", "methods_and_checks": ["DFT, from structures that the learned potential PET-MAD proposed. Each semilocal functional has its own relaxations, and any other method is a single point on those of r²SCAN+rVV10. The nearest checks against measurements follow, for r²SCAN+rVV10. The polarisation by the tetragonal route, against spontaneous ones inferred from Y-doped HfO2 films: 12% off on 3 values (mark 20%). This met our marks. That polarisation, against √3 times the remanent one of (111) HfO2 films with Ce, Y or Zr: 2.1 times as large on 5 values (mark 20%); the changes are 46% off; 2 of 2 go the right way. This missed our marks. A remanent value counts only the part of a film that is polar and switches."], "members": [{"member": "HfO2", "r²SCAN": 53.9, "PBEsol": 56.5, "LDA": 59.2}, {"member": "Hf0.75Zr0.25O2", "r²SCAN+rVV10": 55.1, "r²SCAN": 53.1, "LDA": 58.5}, {"member": "Hf0.5Zr0.5O2", "r²SCAN+rVV10": 56.5, "r²SCAN": 54.4, "LDA": 60.0}, {"member": "Hf0.25Zr0.75O2", "r²SCAN+rVV10": 56.7, "r²SCAN": 54.5, "PBEsol": 57.7, "LDA": 60.1}, {"member": "ZrO2", "r²SCAN+rVV10": 56.9, "r²SCAN": 54.7, "PBEsol": 57.9, "LDA": 60.2}]}, {"quantity": "the polarisation that reverses across the cation planes, in μC/cm²", "methods_and_checks": ["DFT, from structures that the learned potential PET-MAD proposed. Each semilocal functional has its own relaxations, and any other method is a single point on those of r²SCAN+rVV10. The nearest checks against measurements follow, for r²SCAN+rVV10. The polarisation by the tetragonal route, against spontaneous ones inferred from Y-doped HfO2 films: 12% off on 3 values (mark 20%). This met our marks. That polarisation, against √3 times the remanent one of (111) HfO2 films with Ce, Y or Zr: 2.1 times as large on 5 values (mark 20%); the changes are 46% off; 2 of 2 go the right way. This missed our marks. A remanent value counts only the part of a film that is polar and switches."], "members": [{"member": "HfO2", "r²SCAN+rVV10": 66.2, "r²SCAN": 67.6, "PBEsol": 65.7, "LDA": 65.1}, {"member": "Hf0.75Zr0.25O2", "r²SCAN+rVV10": 65.9, "r²SCAN": 67.4, "PBEsol": 65.3, "LDA": 64.7}, {"member": "Hf0.5Zr0.5O2", "r²SCAN+rVV10": 64.8, "r²SCAN": 66.3, "PBEsol": 64.2, "LDA": 63.6}, {"member": "Hf0.25Zr0.75O2", "r²SCAN+rVV10": 63.9, "r²SCAN": 65.5, "PBEsol": 63.4, "LDA": 62.8}, {"member": "ZrO2", "r²SCAN+rVV10": 63.3, "r²SCAN": 65.0, "PBEsol": 62.9, "LDA": 62.4}], "agreement": {"margin": 0.3, "all methods": {"on_each_member's_sign": {"agree": 5, "disagree": 0}, "on_each_pair's_order": {"agree": 9, "disagree": 0, "too_close_to_tell": 1}}, "r²SCAN against r²SCAN+rVV10": {"on_each_member's_sign": {"agree": 5, "disagree": 0}, "on_each_pair's_order": {"agree": 9, "disagree": 0, "too_close_to_tell": 1}, "mean_difference": 1.54, "mean_absolute_difference_as_percent_of_the_mean_size": 2.4, "mean_absolute_difference_in_changes_between_members_as_percent_of_their_mean_size": 9.0}, "PBEsol against r²SCAN+rVV10": {"on_each_member's_sign": {"agree": 5, "disagree": 0}, "on_each_pair's_order": {"agree": 9, "disagree": 0, "too_close_to_tell": 1}, "mean_difference": -0.52, "mean_absolute_difference_as_percent_of_the_mean_size": 0.8, "mean_absolute_difference_in_changes_between_members_as_percent_of_their_mean_size": 6.4}, "LDA against r²SCAN+rVV10": {"on_each_member's_sign": {"agree": 5, "disagree": 0}, "on_each_pair's_order": {"agree": 9, "disagree": 0, "too_close_to_tell": 1}, "mean_difference": -1.1, "mean_absolute_difference_as_percent_of_the_mean_size": 1.7, "mean_absolute_difference_in_changes_between_members_as_percent_of_their_mean_size": 9.0}}}]}